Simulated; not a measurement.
{"formula": "BaFe2Al3", "space_group": "Cmcm", "property": "altermagnetism and spin splitting", "method": {"name": "r²SCAN", "program": "dft", "known_error": "Its classing of a given order agreed with a second analysis for all 137 antiferromagnets in our tests, so it is as sure as the calculated order and structure."}, "notes": ["The remaining notes are on the crystal's structure and ground state.", "r²SCAN puts the magnetic metals Cr, Fe and Co too low in energy beside many of their compounds, so one that has been made can seem unstable, most of all where that element is among its competing phases.", "r²SCAN can give a metal moments that are too large, or that the real one lacks, and can choose the wrong order."], "values": {"is_altermagnet": false, "largest_spin_moment_within_a_sphere_μB": 2.59, "best_other_order_less_best_altermagnet_meV_per_magnetic_atom": -351}, "structure": {"cell": {"a": 10.969, "b": 8.341, "c": 5.117}, "sites": [["Ba", "4c", 0, 0.1502, 0.25], ["Fe", "8e", 0.3022, 0, 0], ["Al", "4c", 0, 0.559, 0.25], ["Al", "8g", 0.2082, 0.7659, 0.25]], "relaxed_in": "r²SCAN", "starting_structure": "a calculated one from the Alexandria database"}, "ground_state": {"method": "r²SCAN", "program": "dft", "energy_above_hull_meV_per_atom": 71, "magnetic_order": "antiferromagnetic"}, "notes_on_the_results": {"notes": ["In the calculated order, spins are parallel out to 2.56 Å, and opposed in all of the Fe–Fe pairs at 4.33 Å and in all at 5.03 Å. The real crystal's pattern can be another.", "It isn't an altermagnet, since an inversion takes one spin's atoms to the other's, which makes the two spins' bands the same at every k-point. Of the orders that were searched, the best altermagnet lies 351 meV per Fe higher. That compares the best order of each sort on the structure and k-points of the search's rougher runs, and so leaves out what each gains by relaxing."]}}